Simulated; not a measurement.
{"formula": "BaTiF6", "space_group": "R-3m", "property": "point defect", "of": {"defect": "interstitial F"}, "method": {"name": "r²SCAN supercell at one k-point, searched from several starting structures in PBEsol, relaxed in VASP, given its energies by single points in our DFT code, corrected for its size, and set against HSE06's band edges", "program": "VASP 6.6.1 for the supercells' structures, with our DFT code for their energies, our DFT code for the band edges and the permittivity, and pydefect 0.10.1 for the correction", "known_error": "This sort of defect wasn't checked systematically, but donors' levels deeper than 0.1 eV were 0.4 eV from measured ones on average, and anion vacancies' 0.6 eV; formation energies were 0.5 eV off for Schottky and Frenkel pairs, nearly all in halides, and a like calculation of neutral oxygen vacancies was 0.8 eV off. All those tests but the oxygen vacancies' had VASP's energies for the supercells, and not our DFT code's. The cells weren't relaxed again in our DFT code, which would usually change the energies only slightly. A capture's relaxation and emission peak are more sensitive to that."}, "notes": ["Charges from +1 to −1 were calculated, in a supercell of 64 atoms whose images lie 9.8 Å apart. There, at one mean-value k-point, away from Γ, VASP relaxed nine defect structures with PBEsol, and then, with r²SCAN, the best at each charge that the defect held. A relaxation stops, often at its first step in the second functional, once it is predicted to gain under 4 meV more in the first or 8 meV in the second, and that gain is counted. One that runs out of steps may have up to 50 meV left. The size correction (after Kumagai and Oba) uses a static permittivity of 9.7 to 12.2 by axis.", "The remaining notes are on the crystal's structure and ground state.", "The gap of a halide in r²SCAN is typically 25 to 35% too narrow, by our tests."], "caution": "Some of these results are doubtful; see the notes after them.", "structure": {"cell": {"a": 7.408, "c": 7.224}, "sites": [["Ba", "3a", 0, 0, 0], ["Ti", "3b", 0, 0, 0.5], ["F", "18h", 0.1163, 0.8837, 0.6562]], "relaxed_in": "r²SCAN", "starting_structure": "a calculated one from the Materials Project"}, "values": {"host_band_gap_eV": 6.71, "stable_charges": [1, 0, -1], "transition_levels": [{"charges": "+1/0", "above_valence_band_eV": 1.53, "below_conduction_band_eV": 5.18}, {"charges": "0/-1", "above_valence_band_eV": 2.61, "below_conduction_band_eV": 4.1}], "formation_energy_with_fermi_level_at_valence_band_top_eV": {"+1": 0.65, "0": 2.18, "-1": 4.79}, "formation_energy_with_fermi_level_in_mid_gap_eV": 1.43, "growth_for_these_energies": {"favours_the_defect": "most", "chemical_potentials_from_elements_at_0_K_eV": {"F": -1.09}, "in_equilibrium_with": ["F₂ gas at 1000 K and 1 bar"]}, "opposite_growth": {"chemical_potentials_from_elements_at_0_K_eV": {"F": -4.35}, "in_equilibrium_with": ["solid BaTiF₅ from our own calculations"], "adds_to_formation_energy_eV": 3.26}, "unpaired_electrons": {"+1": 0, "0": 1, "-1": 0}, "capture_of_a_carrier": {"charge_before": 0, "captures": "electron", "zero_phonon_line_eV": 4.1, "relaxation_energy_eV": null, "mean_phonon_energy_meV": null, "huang_rhys_factor": null, "classical_barrier_to_nonradiative_capture_eV": null, "emission_peak_if_radiative_eV": null, "emission_width_at_300_K_eV": null}}, "ground_state": {"method": "r²SCAN", "program": "our DFT code", "energy_above_hull_meV_per_atom": 0, "magnetic_order": "none"}, "notes_on_the_results": {"notes": ["Aligned by the mean electrostatic potential, HSE06's valence-band top lies 1.05 eV below r²SCAN's, and its conduction-band bottom 0.65 eV above r²SCAN's, whose gap is 5.01 eV with the supercell's settings. Unless it is said below, a deep level stays put while those edges move, so its depth changes by that edge's shift.", "The formation energies and levels are from single points in our DFT code with r²SCAN, at the same k-point, on the structures that VASP relaxed: the perfect cell's and the defect's at charges of +1, 0 and −1. The elements' energies are our DFT code's too, as the chemical potentials are. The structures, the spins, the orbitals that decide which states count and the relaxation that follows a capture are VASP's. So are r²SCAN's own gap and band edges above, and the energy by which the perfect crystal traps a carrier, which therefore compares only roughly with the energies here.", "At a charge of −1, it has 1 Ti at 1.89 Å, 1 F at 2.24 Å and 1 Ba at 2.67 Å. At a charge of 0, with one unpaired electron and 89% of the atoms' spin on three F, it has 1 Ti at 1.98 Å, 2 F at 2.06 to 2.11 Å and 1 Ba at 2.68 Å, and 2 F atoms have moved 0.7 to 0.8 Å away from it. At a charge of +1, it has 2 F at 1.70 Å.", "From its element at 0 K, whatever else that would form, it costs 1.09 eV less.", "At a charge of 0 the defect can capture an electron from the conduction-band bottom, which frees 4.10 eV. The energy that the atoms then give to phonons is too sensitive to the small forces that were left on the initial structure, so it isn't given, and nor is what follows from it. Any error in HSE06's gap passes into these energies. The electron is taken from its band's edge, though by this method it first traps itself in this crystal, by 1.36 eV, which would lower the zero-phonon line by as much.", "F₂ is taken as no richer than at 1000 K and 1 bar, and all else is at 0 K. With the Fermi level less than 1.93 eV below the conduction-band bottom its energy is below zero, so it would form until it had pushed the Fermi level back.", "By this method, the last hole at a charge of +1 is bound hardly more deeply, if at all, than one that traps itself in the perfect crystal, which gains 1.45 eV with its self-interaction avoided. So it may belong or pass to the host, and that charge may not be stable. Each charge's spin was chosen at a k-point that splits degenerate levels, and in PBEsol unless another came close there, so a higher one may be the true one. Only its likeliest places were calculated, so a lower one may have been missed. Only the nearest neighbours are listed, so longer bonds may be left out. HSE06 often makes so wide a gap too narrow, by a few tenths of an eV or, in the widest, by over 2 eV, so levels may lie further from one edge or both than is given, and one just inside the true gap may be missed. The edges' error also passes into the formation energies of charged states, and of those with a shallow or localised carrier."]}, "run_times": {"this_property": ["Our DFT code, r²SCAN single point, 5 runs: from 6 s (8 atoms, 100 k-points) to 32 s (65 atoms, 1 k-point, spin-polarised) on 4 vCPUs, summing to 88 s.", "Our DFT code, HSE06 single point with band energies (8 atoms, 54 k-points, bands at 1 k-point): 15 s on 16 vCPUs (AMD EPYC).", "Our DFT code, r²SCAN single point with band energies (8 atoms, 160 k-points, bands at 4 k-points): 6 s on 4 vCPUs (AMD EPYC).", "Our DFT code, r²SCAN DFPT Γ-point phonons, permittivity and Born charges with their ground state (8 atoms, 100 k-points, further k-points of its own for the field's response): 16 s on 16 vCPUs (AMD EPYC).", "pydefect, finite-size charge corrections, 12 runs: 2 to 3 s each on 4 vCPUs (AMD EPYC), summing to 31 s.", "Its runs, timed or not, include those on the perfect crystal, and any on an element, but not those behind its hull of competing phases."]}}